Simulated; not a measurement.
{"material": "Hf0.5Zr0.5O2 with Ba on 3.12% of the cation sites and W on 3.12% of the cation sites, stress-free", "series": ["Hf0.5Zr0.5O2 with 1 X on cation sites and 1 W on cation sites, in a cell of 32 formula units, stress-free: the element X changes", "Fluorite oxides with 1 Ba on cation sites and 1 W on cation sites, in a cell of 32 formula units, stress-free: the host changes", "Hf0.5Zr0.5O2 with n Ba on cation sites and n W on cation sites, in a cell of 32 formula units, stress-free: the number n changes"], "method": "Plane-wave PAW DFT in our DFT code, with static nuclei, in a neutral periodic cell of 32 formula units, Hf15Zr15BaWO64. Structures were searched with the learned potential PET-MAD, which also proposed the steps, and relaxed on r²SCAN+rVV10's forces at the k-point (¼, ¼, ¼). Values in r²SCAN, PBEsol and LDA are each relaxed again in that functional, on its own lattice, and HSE06's are single points on the r²SCAN+rVV10 structures. Energies, gaps and charges are taken on four k-points that include Γ, after a search for lower electronic states, which also tries spin in the main method, and in the others if the gap is narrow. A gap is between the last filled and the first empty level there, a defect's included. The smooth cutoff is centred at 570 eV, or 510 eV in HSE06. The cell's edges are free and its angles held. The polar phase's long axis is a, its polar and spacer layers alternate along b, and its polar axis is c. Space groups are those of the pure oxides. The starting state was tested for a plateau by relaxing its atoms further, towards 0.001 eV/Å, and then its cell if they moved, and any fall of over 0.5 meV per formula unit was kept. The reversed states and any minimum on a route weren't tested so. The cations are in one fixed quasi-random arrangement. Coordinations are Hoppe's effective ones, with their weighted bond lengths. The dopants' and vacancies' sites aren't searched again in the reversed state, so it can differ in energy. Uniform reversal is a climbing elastic band on which the rows of anions along c are held in step, as is the ions' net shift along a and b. The atoms are otherwise free. A barrier is its top over the starting state. That top wasn't tested for a second unstable direction, so a lower way may lie beside it. The polarisation is half the charge that a reversal moves along c, by Berry phases. Those phases, and the images' and the reversed state's energies, are at (¼, ¼, ¼). The steepest slope is the field along c at which the band's own path would run downhill throughout. Nothing is relaxed in a field, so it only estimates the intrinsic coercive field. Real films switch by nuclei and moving walls, at lower fields. The free path holds no atoms, and its barrier depends on the cell's size. It was searched with PET-MAD, on which its way between the saddles rests. The other methods have only the saddle that is highest in the main one.", "known_errors": ["The checks against measurements give mean differences, for r²SCAN+rVV10 unless another method is named. Our marks were set beforehand. A value's is in brackets, and changes between compositions or stresses have to be within 50% of their size, with 80% going the right way.", "The polarisation by the tetragonal route, against spontaneous ones inferred from Y-doped HfO2 films: 12% off on 3 values (mark 20%). This met our marks.", "That polarisation, against √3 times the remanent one of (111) HfO2 films with Ce, Y or Zr: 2.1 times as large on 5 values (mark 20%); the changes are 46% off; 2 of 2 go the right way. This missed our marks. A remanent value counts only the part of a film that is polar and switches.", "The steepest slope of a uniform reversal's energy against its polarisation, on the route where it's least, against the coercive fields along c of (111) HfO2 films with Ce, Y or Zr: 7.7 times as large on 5 values (mark 50%). This missed our marks. Films switch by nuclei and moving walls.", "Barriers have no measured values. Other dopants weren't checked, nor the effects of vacancies or strain.", "VASP's r²SCAN+rVV10 differs by 4% on 22 barriers (of 74 meV per formula unit on average).", "In undoped crystals, on 24 barriers (of 106 meV per formula unit on average), the differences from the RPA are 5% for r²SCAN+rVV10, 7% for r²SCAN, 5% for PBEsol, 9% for LDA and 12% for HSE06.", "The free path is searched twice, the second time harder, and the lower sound one is kept. ", "Our DFT code warns that the Berry phases' mesh is coarse, but 2×2×4 k-points changed 15 polarisations by 0.3% at most.", "Another quasi-random arrangement of the dopants changed 48 uniform barriers by 11% on average, and 37 meV per formula unit at most."], "starting_state": {"r²SCAN+rVV10": {"a_b_c_A": [5.275, 5.066, 5.091], "volume_per_cation_site_A3": 34.01, "by_element": {"Ba": {"coordination": 6.9, "bond_A": 2.488, "bader_charge_e": 1.54}, "Hf": {"coordination": 6.6, "bond_A": 2.133, "bader_charge_e": 2.73}, "Zr": {"coordination": 6.6, "bond_A": 2.142, "bader_charge_e": 2.69}, "W": {"coordination": 6.1, "bond_A": 1.968, "bader_charge_e": 3.13}, "O": {"coordination": 3.3, "bond_A": 2.128, "bader_charge_e": -1.34}}, "mean_anion_shifts_from_fluorite_A": {"tetragonal_along_a": 0.359, "polar_along_c": 0.282, "antipolar_along_c": 0.281}}, "gap_eV": {"r²SCAN+rVV10": 2.65, "HSE06": 3.68}}, "uniform_reversal": {"by the tetragonal structure": {"motion": "The threefold oxygens go back through their fluorite sites, and the same layers end polar.", "barrier_meV_per_formula_unit": {"r²SCAN+rVV10": 46.1, "r²SCAN": 42.6, "PBEsol": 45.6, "LDA": 46.3, "HSE06": 39.0}, "polarisation_uC_per_cm2": {"r²SCAN+rVV10": 52.3, "r²SCAN": 49.0, "PBEsol": 52.7, "LDA": 55.7}, "steepest_slope_as_a_field_there_and_back_MV_per_cm": {"r²SCAN+rVV10": [9.4, 10.1], "r²SCAN": [8.4, 9.0], "PBEsol": [9.5, 10.0], "LDA": [11.7, 11.0]}, "reversed_state's_energy_meV_per_formula_unit": {"r²SCAN+rVV10": -10.6, "r²SCAN": -9.8, "PBEsol": -9.1, "LDA": -10.3}, "r²SCAN+rVV10": {"tetragonal_minimum": "none, so the band may pass by other structures", "anions'_mean_travel_against_the_cations_A": 0.57, "effective_charge_of_an_anion_over_that_travel_e": -1.95, "images": {"charge_switched_uC_per_cm2": [0.0, 7.5, 16.2, 26.4, 38.2, 46.7, 52.2, 58.3, 70.0, 80.5, 89.2, 97.0, 104.6], "energy_meV_per_formula_unit": [0.0, 6.4, 22.7, 39.8, 46.0, 43.7, 41.7, 38.7, 36.5, 27.5, 10.9, -4.3, -10.6], "largest_force_left_eV_per_A": 0.07}}, "top": {"r²SCAN+rVV10": {"a_b_c_A": [5.293, 5.097, 5.089], "volume_per_cation_site_A3": 34.33, "by_element": {"Ba": {"coordination": 7.7, "bond_A": 2.522, "bader_charge_e": 1.53}, "Hf": {"coordination": 6.0, "bond_A": 2.115, "bader_charge_e": 2.73}, "Zr": {"coordination": 6.2, "bond_A": 2.133, "bader_charge_e": 2.69}, "W": {"coordination": 4.9, "bond_A": 1.876, "bader_charge_e": 3.13}, "O": {"coordination": 3.0, "bond_A": 2.113, "bader_charge_e": -1.34}}, "mean_anion_shifts_from_fluorite_A": {"tetragonal_along_a": 0.32, "polar_along_c": 0.069, "antipolar_along_c": 0.095}}, "gap_eV": {"r²SCAN+rVV10": 3.15, "HSE06": 4.21}}}, "with the layers changing roles": {"motion": "The spacer layers turn polar as the polar ones turn into spacers. Halfway is the Pbcn structure, or the tetragonal one where the antipolar shift vanishes.", "barrier_meV_per_formula_unit": {"r²SCAN+rVV10": 47.9, "r²SCAN": 41.0, "PBEsol": 46.9, "LDA": 47.5, "HSE06": 41.0}, "polarisation_uC_per_cm2": {"r²SCAN+rVV10": 52.4, "r²SCAN": 49.1, "PBEsol": 52.7, "LDA": 55.6}, "steepest_slope_as_a_field_there_and_back_MV_per_cm": {"r²SCAN+rVV10": [9.6, 9.4], "r²SCAN": [8.3, 7.6], "PBEsol": [9.6, 9.1], "LDA": [12.1, 11.3]}, "reversed_state's_energy_meV_per_formula_unit": {"r²SCAN+rVV10": 0.3, "r²SCAN": 1.3, "PBEsol": 0.3, "LDA": -1.0}, "antipolar_shift_near_halfway_A": {"r²SCAN+rVV10": 0.07, "r²SCAN": 0.13, "PBEsol": 0.06, "LDA": 0.01}, "r²SCAN+rVV10": {"anions'_mean_travel_against_the_cations_A": 0.57, "effective_charge_of_an_anion_over_that_travel_e": -1.95, "images": {"charge_switched_uC_per_cm2": [0.0, 4.5, 10.2, 16.7, 25.0, 36.8, 40.9, 49.7, 55.6, 68.8, 78.3, 86.0, 92.7, 98.7, 104.8], "energy_meV_per_formula_unit": [0.0, 2.4, 11.1, 24.1, 39.2, 47.8, 47.4, 45.4, 44.5, 41.9, 37.3, 28.7, 16.3, 5.1, 0.3], "largest_force_left_eV_per_A": 0.07}}, "top": {"r²SCAN+rVV10": {"a_b_c_A": [5.291, 5.097, 5.09], "volume_per_cation_site_A3": 34.32, "by_element": {"Ba": {"coordination": 7.7, "bond_A": 2.521, "bader_charge_e": 1.53}, "Hf": {"coordination": 6.0, "bond_A": 2.115, "bader_charge_e": 2.73}, "Zr": {"coordination": 6.2, "bond_A": 2.133, "bader_charge_e": 2.69}, "W": {"coordination": 4.9, "bond_A": 1.878, "bader_charge_e": 3.13}, "O": {"coordination": 3.0, "bond_A": 2.113, "bader_charge_e": -1.34}}, "mean_anion_shifts_from_fluorite_A": {"tetragonal_along_a": 0.319, "polar_along_c": 0.076, "antipolar_along_c": 0.097}}, "gap_eV": {"r²SCAN+rVV10": 3.16, "HSE06": 4.22}}}, "across the cation planes": {"motion": "The threefold oxygens go on through a plane of cations, by the Pbcm structure. That moves charge the opposite way to the other two routes.", "barrier_meV_per_formula_unit": {"r²SCAN+rVV10": 133.2, "r²SCAN": 145.6, "PBEsol": 134.8, "LDA": 131.1, "HSE06": 163.7}, "polarisation_uC_per_cm2": {"r²SCAN+rVV10": 67.3, "r²SCAN": 69.7, "PBEsol": 67.4, "LDA": 66.5}, "steepest_slope_as_a_field_there_and_back_MV_per_cm": {"r²SCAN+rVV10": [15.2, 17.2], "r²SCAN": [16.1, 17.7], "PBEsol": [15.6, 18.1], "LDA": [15.7, 18.8]}, "reversed_state's_energy_meV_per_formula_unit": {"r²SCAN+rVV10": 1.9, "r²SCAN": 3.2, "PBEsol": 2.0, "LDA": 0.5}, "r²SCAN+rVV10": {"anions'_mean_travel_against_the_cations_A": 0.7, "effective_charge_of_an_anion_over_that_travel_e": -2.04, "images": {"charge_switched_uC_per_cm2": [0.0, 7.7, 18.3, 32.8, 50.8, 70.7, 87.2, 101.8, 114.9, 126.2, 134.5], "energy_meV_per_formula_unit": [0.0, 8.4, 37.8, 81.2, 118.5, 133.0, 122.6, 89.5, 43.7, 11.0, 1.9], "largest_force_left_eV_per_A": 0.07}}, "top": {"r²SCAN+rVV10": {"a_b_c_A": [5.286, 4.989, 5.046], "volume_per_cation_site_A3": 33.27, "by_element": {"Ba": {"coordination": 7.2, "bond_A": 2.537, "bader_charge_e": 1.53}, "Hf": {"coordination": 6.3, "bond_A": 2.122, "bader_charge_e": 2.71}, "Zr": {"coordination": 6.2, "bond_A": 2.133, "bader_charge_e": 2.67}, "W": {"coordination": 5.7, "bond_A": 1.927, "bader_charge_e": 3.11}, "O": {"coordination": 3.0, "bond_A": 2.108, "bader_charge_e": -1.33}}, "mean_anion_shifts_from_fluorite_A": {"tetragonal_along_a": 0.372, "polar_along_c": 0.643, "antipolar_along_c": 0.643}}, "gap_eV": {"r²SCAN+rVV10": 2.6, "HSE06": 3.61}}}}, "easiest_uniform_route": {"r²SCAN+rVV10": "by the tetragonal structure or with the layers changing roles (within 2 meV)", "r²SCAN": "with the layers changing roles or by the tetragonal structure (within 2 meV)", "PBEsol": "by the tetragonal structure or with the layers changing roles (within 2 meV)", "LDA": "by the tetragonal structure or with the layers changing roles (within 2 meV)", "HSE06": "by the tetragonal structure or with the layers changing roles (within 2 meV)"}, "lowest_free_path_found": {"search": "PET-MAD relaxed 14 paths, towards 3 reversed states. The one that was kept, by its r²SCAN+rVV10 top, began as the route by the tetragonal structure, taken as a moving front. It has 3 high summits in PET-MAD, of which r²SCAN+rVV10 refined 2.", "barrier_meV_per_formula_unit": {"r²SCAN+rVV10": 31.2, "r²SCAN": 30.5, "PBEsol": 30.0, "HSE06": 29.3}, "r²SCAN+rVV10": {"barrier_eV_per_cell": 1.0, "barrier_over_the_lowest_uniform_one": 0.68, "rows_of_oxygen_at_the_top": {"under a fifth of the way": 0, "on their way": 8, "over four fifths of the way": 0}}, "top": {"r²SCAN+rVV10": {"a_b_c_A": [5.232, 5.105, 5.09], "volume_per_cation_site_A3": 33.99, "by_element": {"Ba": {"coordination": 7.9, "bond_A": 2.523, "bader_charge_e": 1.53}, "Hf": {"coordination": 6.4, "bond_A": 2.13, "bader_charge_e": 2.73}, "Zr": {"coordination": 6.5, "bond_A": 2.145, "bader_charge_e": 2.69}, "W": {"coordination": 4.4, "bond_A": 1.84, "bader_charge_e": 3.09}, "O": {"coordination": 3.1, "bond_A": 2.123, "bader_charge_e": -1.34}}, "mean_anion_shifts_from_fluorite_A": {"tetragonal_along_a": 0.277, "polar_along_c": 0.016, "antipolar_along_c": 0.011}}, "gap_eV": {"r²SCAN+rVV10": 3.25, "HSE06": 4.3}}}, "changes": {"from": "Hf0.5Zr0.5O2, stress-free", "the barrier to uniform reversal by the tetragonal structure, in meV per formula unit": {"r²SCAN+rVV10": -16.1, "r²SCAN": -18.5, "PBEsol": -13.6, "LDA": -10.6, "HSE06": -20.4, "methods_agree_on_the_sign": "yes"}, "the barrier to uniform reversal with the layers changing roles, in meV per formula unit": "Not compared, as the two cases' bands pass by different structures halfway.", "the barrier to uniform reversal across the cation planes, in meV per formula unit": {"r²SCAN+rVV10": -15.0, "r²SCAN": -16.2, "PBEsol": -17.6, "LDA": -17.2, "HSE06": -17.8, "methods_agree_on_the_sign": "yes"}, "the barrier on the lowest free path found, in meV per formula unit": {"r²SCAN+rVV10": -25.6, "r²SCAN": -30.9, "PBEsol": -26.3, "methods_agree_on_the_sign": "yes among these, but there is no value in LDA", "note": "The two paths lead to different reversed states, by different routes, which the methods can rank differently."}, "the polarisation that reverses by the tetragonal structure, in μC/cm²": {"r²SCAN+rVV10": -1.5, "r²SCAN": -3.0, "PBEsol": -1.8, "LDA": -1.0, "methods_agree_on_the_sign": "yes"}, "the polarisation that reverses across the cation planes, in μC/cm²": {"r²SCAN+rVV10": 0.0, "r²SCAN": 1.2, "PBEsol": 0.4, "LDA": -0.2, "methods_agree_on_the_sign": "too close to tell"}}, "r²SCAN+rVV10_structure_at_the_top_by_the_tetragonal_structure": {"cell_A": [[10.586, 0.0, 0.0], [0.0, 10.194, 0.0], [0.0, 0.0, 10.178]], "fractional_positions": {"Ba": "0.0048 0.9986 0.0151", "Hf": "0.0039 0.0016 0.5199; 0.0009 0.2507 0.7627; 0.9967 0.5041 0.5210; 0.9874 0.7493 0.2679; 0.2626 0.2400 0.5131; 0.2579 0.7435 0.5105; 0.5046 0.2473 0.2666; 0.4959 0.2451 0.7632; 0.5070 0.5124 0.0095; 0.5056 0.4901 0.5137; 0.5119 0.7559 0.2587; 0.7421 0.9974 0.7704; 0.7575 0.2507 0.0066; 0.7611 0.2464 0.5221; 0.7608 0.7485 0.0102", "Zr": "0.9902 0.2473 0.2705; 0.0001 0.5022 0.0105; 0.0013 0.7476 0.7662; 0.2383 0.0036 0.2667; 0.2481 0.0001 0.7595; 0.2609 0.2429 0.0019; 0.2450 0.5028 0.7647; 0.2690 0.7585 0.0228; 0.5051 0.0076 0.0158; 0.5065 0.9939 0.5105; 0.4909 0.7445 0.7594; 0.7435 0.0127 0.2587; 0.7365 0.5014 0.2659; 0.7415 0.5057 0.7625; 0.7568 0.7567 0.5174", "W": "0.2247 0.4953 0.2638", "O": "0.1559 0.1492 0.1514; 0.0983 0.1287 0.3903; 0.1561 0.1224 0.6297; 0.1295 0.1498 0.8730; 0.0746 0.4013 0.1721; 0.1639 0.3781 0.3926; 0.0944 0.3822 0.6447; 0.1623 0.3942 0.9105; 0.1665 0.6131 0.1409; 0.0909 0.6204 0.3847; 0.1490 0.6291 0.6365; 0.0999 0.6294 0.8905; 0.1227 0.8532 0.1728; 0.1644 0.8896 0.4217; 0.0880 0.8895 0.6630; 0.1732 0.8699 0.8921; 0.4010 0.1488 0.1317; 0.3547 0.1051 0.3917; 0.4038 0.1183 0.6362; 0.3629 0.1134 0.8860; 0.3224 0.3940 0.1615; 0.4133 0.3480 0.4117; 0.3407 0.3607 0.6558; 0.4123 0.3637 0.9071; 0.4137 0.6446 0.1312; 0.3264 0.5920 0.3793; 0.3979 0.6138 0.6324; 0.3546 0.6167 0.8899; 0.3585 0.8944 0.1479; 0.4118 0.8409 0.4086; 0.3426 0.8594 0.6509; 0.4158 0.8612 0.9052; 0.6433 0.1413 0.1366; 0.6008 0.1196 0.3848; 0.6526 0.1242 0.6367; 0.6045 0.1378 0.8883; 0.5729 0.3977 0.1591; 0.6583 0.3716 0.4004; 0.5946 0.3772 0.6513; 0.6585 0.3934 0.9065; 0.6551 0.6371 0.1401; 0.5849 0.6163 0.3839; 0.6468 0.6266 0.6347; 0.6056 0.6395 0.8889; 0.5984 0.8963 0.1565; 0.6566 0.8763 0.3977; 0.5942 0.8784 0.6544; 0.6561 0.8955 0.9154; 0.8765 0.1426 0.1516; 0.8494 0.1167 0.3968; 0.9101 0.1392 0.6304; 0.8465 0.1311 0.8711; 0.8301 0.3841 0.1433; 0.9081 0.3674 0.4086; 0.8456 0.3779 0.6534; 0.9156 0.3561 0.9084; 0.9083 0.6352 0.1293; 0.8418 0.6228 0.3869; 0.8981 0.6313 0.6366; 0.8508 0.6054 0.8926; 0.8409 0.8654 0.1623; 0.9141 0.8627 0.4090; 0.8422 0.8889 0.6384; 0.8818 0.8492 0.8800"}}, "notes_on_the_results": {"doubts": ["In LDA no saddle was found near the free path's top, so it has no value there."]}, "run_times": ["tighter r²SCAN+rVV10 relaxations of the phases in our DFT code, 14 runs (96 atoms): 53 to 96 s each on 8 vCPUs (AMD EPYC 9755).", "one route's r²SCAN+rVV10 relaxations and elastic bands in our DFT code, with starts and steps from PET-MAD, 3 runs (96 atoms): 1,051 to 2,531 s each on 8 vCPUs (AMD EPYC 9755).", "a search for paths with PET-MAD, and its r²SCAN+rVV10 saddles in our DFT code, 2 runs (96 atoms): 1,302 to 3,376 s each on 16 vCPUs (Intel Xeon 6975P-C, Intel Xeon Platinum 8259CL).", "r²SCAN+rVV10 single points in our DFT code, with a search for lower electronic states and Bader charges (96 atoms): 1,735 s on 8 vCPUs (AMD EPYC 9755).", "the phases, bands and saddle relaxed again in r²SCAN, in our DFT code, with steps from PET-MAD (96 atoms): 2,544 s on 8 vCPUs (AMD EPYC 9755).", "tighter r²SCAN relaxations of the phases in our DFT code (96 atoms): 387 s on 8 vCPUs (AMD EPYC 9755).", "r²SCAN single points in our DFT code, with a search for lower electronic states (96 atoms): 706 s on 8 vCPUs (AMD EPYC 9755).", "the phases, bands and saddle relaxed again in PBEsol, in our DFT code, with steps from PET-MAD (96 atoms): 1,254 s on 8 vCPUs (AMD EPYC 9755).", "tighter PBEsol relaxations of the phases in our DFT code (96 atoms): 236 s on 8 vCPUs (AMD EPYC 9755).", "PBEsol single points in our DFT code, with a search for lower electronic states (96 atoms): 240 s on 8 vCPUs (AMD EPYC 9755).", "the phases, bands and saddle relaxed again in LDA, in our DFT code, with steps from PET-MAD (96 atoms): 2,194 s on 8 vCPUs (AMD EPYC 9755).", "tighter LDA relaxations of the phases in our DFT code (96 atoms): 110 s on 8 vCPUs (AMD EPYC 9755).", "LDA single points in our DFT code, with a search for lower electronic states (96 atoms): 135 s on 8 vCPUs (AMD EPYC 9755).", "HSE06 single points in our DFT code, with a search for lower electronic states (96 atoms): 70 s on one H100.", "r²SCAN+rVV10 single points in our DFT code, with a search for lower electronic states and Berry phases (96 atoms): 2,961 s on 8 vCPUs (AMD EPYC 9755).", "r²SCAN single points in our DFT code, with a search for lower electronic states and Berry phases (96 atoms): 2,937 s on 8 vCPUs (AMD EPYC 9755).", "PBEsol single points in our DFT code, with a search for lower electronic states and Berry phases (96 atoms): 806 s on 8 vCPUs (AMD EPYC 9755).", "LDA single points in our DFT code, with a search for lower electronic states and Berry phases (96 atoms): 742 s on 8 vCPUs (AMD EPYC 9755).", "r²SCAN+rVV10 single points in our DFT code, with a search for lower electronic states, 2 runs (96 atoms): 300 to 406 s each on 8 vCPUs (AMD EPYC 9755)."]}